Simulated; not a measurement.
{"formula": "MgBeSe2", "space_group": "I-42d", "property": "point defect", "of": {"defect": "Li on Mg's site"}, "method": {"name": "DD-RSH-CAM supercell at one k-point, with the atoms held where r²SCAN left them after a search in PBEsol, and corrected for its size", "program": "VASP 6.6.1, with our DFT code for the band gap and the permittivities, and pydefect 0.10.1 for the correction", "known_error": "Four deep acceptors' levels were 0.4 to 1.2 eV deeper than measured."}, "notes": ["Charges from +3 to −1 were calculated, in a supercell of 48 atoms whose images lie 10.4 Å apart. There, at one mean-value k-point, away from Γ, VASP relaxed 14 defect structures with PBEsol, and then, with r²SCAN, the best at each charge that the defect held. A relaxation stops, often at its first step in the second functional, once it is predicted to gain under 4 meV more in the first or 8 meV in the second, and that gain is counted. One that runs out of steps may have up to 50 meV left. The size correction (after Kumagai and Oba) uses a static permittivity of 7.5 to 7.7 by axis.", "VASP then ran DD-RSH-CAM on four of the defect's structures and on the perfect cell, with the atoms held. Those are the states that were stable in r²SCAN or might become so, and the hybrid hasn't tested any other charge. The valence-band top is the perfect cell's highest level, moved by r²SCAN's step from its k-point to the true top, and the gap of 4.3 eV is DD-RSH-CAM's by our DFT code. DD-RSH-CAM's share of exact exchange falls from 100% at short range to 20% at long range, which is the inverse of the crystal's electronic permittivity, and is half way between at 0.4 Å.", "This Li has no valence electron left to give once the defect's charge is −1, so at +1 the further holes are on the host's atoms. Only the nearest neighbours are listed, so longer bonds may be left out.", "The remaining notes are on the crystal's structure and ground state.", "The gap in r²SCAN is typically 20 to 30% too narrow, by our tests."], "caution": "Some of these results are doubtful; see the notes after them.", "structure": {"cell": {"a": 5.644, "c": 10.715}, "sites": [["Mg", "4a", 0, 0, 0], ["Be", "4b", 0, 0, 0.5], ["Se", "8d", 0.2962, 0.25, 0.125]], "relaxed_in": "r²SCAN", "starting_structure": "a calculated one from the Alexandria database"}, "values": {"host_band_gap_eV": 4.28, "stable_charges": [1, 0, -1], "further_charges_may_be_stable": true, "transition_levels": [{"charges": "+1/0", "above_valence_band_eV": 0.64, "below_conduction_band_eV": 3.64}, {"charges": "0/-1", "above_valence_band_eV": 0.77, "below_conduction_band_eV": 3.51}]}, "ground_state": {"method": "r²SCAN", "program": "our DFT code", "energy_above_hull_meV_per_atom": 44, "magnetic_order": "none"}, "notes_on_the_results": {"notes": ["As the Fermi level rises through the gap, the defect's charge goes from +1 to 0, then −1. (+1/0) lies 0.64 eV above the valence-band top and 3.64 eV below the conduction-band bottom. (0/−1) lies 0.77 eV above the valence-band top and 3.51 eV below the conduction-band bottom.", "Counting from the valence-band top, the study from r²SCAN's energies, in HSE06's gap of 3.6 eV, has (0/−1) at 0.78 eV. That puts (0/−1) 2.86 eV below HSE06's conduction-band bottom. That study's energy at a charge of 0 isn't plain r²SCAN's, whose self-interaction tends to spread a carrier. The trapped hole's energy is taken from its orbital, as calculated in the same structure without that carrier.", "At a charge of −1, it has 4 Se at 2.52 Å, where Mg had 4 Se at 2.57 Å. At a charge of 0, with one unpaired electron and 57% of the atoms' spin on one Se, it has 4 Se at 2.48 to 2.92 Å, where Mg had 4 Se at 2.57 Å. At a charge of +1, it has 4 Se at 2.49 to 2.55 Å, where Mg had 4 Se at 2.57 Å, and one Mg atom has moved 0.8 Å towards the defect's site, and two Se have formed a bond of 2.43 Å.", "With self-interaction taken out, the study in r²SCAN traps a hole 0.78 eV from the valence-band top, at a charge of 0. Methods can differ by half an eV or more on such a carrier, even on one structure.", "No starting structure put a second hole into the first one's distortion, so a state with two may lie lower than any here, which would deepen its level or add one.", "The charge 0 is stable by only 0.07 eV, which is within this method's error, so it may not be stable at all."]}, "run_times": {"this_property": ["Our DFT code, r²SCAN DFPT permittivity and Born charges with their ground state (8 atoms, 75 k-points, further k-points of its own for the field's response): 27 s on 4 vCPUs (AMD EPYC).", "Our DFT code, RPA@r²SCAN dielectric matrix at one q-point with its ground state (8 atoms, 4 k-points, 712 empty bands, 150 eV screening cutoff): 30 s on 16 vCPUs (AMD EPYC).", "Our DFT code, DD-RSH-CAM single point (8 atoms, 32 k-points): 17 s on 16 vCPUs (AMD EPYC).", "Our DFT code, DD-RSH-CAM's screened stand-in single point with band energies (8 atoms, 32 k-points, bands at 1 k-point): 12 s on 16 vCPUs (Intel Xeon 6975P-C).", "Our DFT code, r²SCAN single point (8 atoms, 75 k-points): 3 s on 4 vCPUs (Intel Xeon 6975P-C).", "Our DFT code, HSE06 single point with band energies (8 atoms, 32 k-points, bands at 1 k-point): 23 s on 16 vCPUs (AMD EPYC).", "Our DFT code, r²SCAN single point with band energies (8 atoms, 5×5×5 k-mesh, bands at 4 k-points): 10 s on 4 vCPUs (AMD EPYC).", "Our DFT code, r²SCAN DFPT Γ-point phonons, permittivity and Born charges with their ground state (8 atoms, 75 k-points, further k-points of its own for the field's response): 20 s on 16 vCPUs (AMD EPYC).", "pydefect, finite-size charge corrections, 20 runs: 2 to 3 s each on 4 vCPUs (AMD EPYC), summing to 54 s.", "Its runs, timed or not, include those on the perfect crystal, and the semilocal search for the defect's structures."]}}